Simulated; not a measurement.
{"material": "amorphous SiO₂/largely crystalline HfO₂ with an oxide layer of 75% Ba and 25% La", "family": "dipole layers between amorphous silica and largely crystalline hafnia", "design": {"dopant": "Ba", "codopant": "La", "share": 25}, "added_cations_1e14_per_cm2": {"Ba": 5.44, "La": 1.81}, "method": "Learned potentials made this structure. NEP89 quenched the two films, and PET-MAD relaxed them, and then, with every mass set to 25 u, melted the middle of the stack at 5000 K, held it at 3200 K for 4.5 ps, cooled it to 1400 K in 9 ps and then to 100 K, and relaxed it. r²SCAN at 500 eV (PAW, Γ point, dipole correction) then relaxed it for up to 12 steps, towards 0.12 eV/Å. Atoms tagged 0 stayed where the potentials put them, and those tagged 2 moved as one body. The undoped stacks' and crystalline oxides' values were calculated beforehand in the DFT code, with the same PAW files. A threshold shift is the vacuum step of a blank, which is the same stack with a layer of HfO₂, less this stack's.", "check_against_measurements": "This method missed its check: for six elements, differences between mean shifts were 0.32 V off, where 0.25 was allowed and predicting no change gives 0.44. That supports a large change's direction, and not its size. The other quantities are unchecked. No measured shift was compared for Ba.", "limits": "There is no silicon channel, gate metal or fixed charge, and the layer was put at the interface by hand. The potentials have no explicit long-range electrostatics. PET-MAD's energies favour large dipoles more than r²SCAN's do, so it probably exaggerates differences between layers. The slab's free faces can set its gap. The melt's height is fixed by an assumed volume for each oxide, which the added thickness mostly repeats.", "note": "This is one small glass. Its step scatters from glass to glass by 0.6 to 1.2 V, depending on the layer, so only the mean of many is a prediction. A state's shares are as the DFT code divides it among the atoms, and another division would give other shares.", "zero_of_the_shifts": "The blank only adds HfO₂ to HfO₂, which should shift nothing, yet its vacuum step lies 0.26 ± 0.05 V from that of the stack with no layer, for an unknown cause. So the zero of these shifts is unsure by about that much, and those from the blank were mostly more negative than the measured ones.", "threshold_shift_of_all_cells_V": {"mean": -1.266, "standard_error": 0.076, "cells": 128, "mean_from_the_stack_with_no_layer": -1.001}, "r2SCAN": {"vacuum_step_hafnia_less_silica_eV": -0.082, "slab_gap_eV": 3.538, "highest_filled_state_shares": {"O": 0.94, "Si": 0.0, "Hf": 0.05, "Ba": 0.01, "La": 0.01}, "lowest_empty_state_shares": {"O": 0.55, "Si": 0.08, "Hf": 0.02, "Ba": 0.32, "La": 0.02}, "threshold_shift_V": -1.695, "largest_force_left_eV_per_angstrom": 0.099, "dopants": {"Ba": {"effective_coordination_number": 5.18, "oxygen_bond_angstrom": 2.66, "share_of_its_oxygens_on_Si": 0.5, "share_of_its_oxygens_on_Hf": 0.62}, "La": {"effective_coordination_number": 5.03, "oxygen_bond_angstrom": 2.374, "share_of_its_oxygens_on_Si": 0.36, "share_of_its_oxygens_on_Hf": 0.64}}, "Si_O_Si_bridges": 42, "oxygens_on_one_Si": 12, "O_O_bonds": 0}, "structure_from_the_learned_potentials": {"cell_angstrom": [10.5, 10.5, 30.0], "elements": "O O Si O Si Si Si O O O O Si O O O O O O O Si O Si O Si O Si Si O O Si O Si O O O O O Si O O Si O Si Si O O Si O O O O Si Si O O O Si O Si O O O O O O O O Si O Si Si O O O O O Hf O O Hf Hf Hf O O Hf O O O O O Hf O O Hf Hf Hf Hf O O O O O Hf O Hf O O O Hf O O O O O O O Hf Hf Hf Hf Hf O Hf Hf O O O O O O Hf O O Hf O O O Hf O O Hf O O O Ba O O Ba O Ba O Ba Ba O O O Ba La La O O", "tags": "10101110010010010110101010010010010000111011101000000100111001110110001011212111111121122221121212111121122121122222111111212111111121111221111111111111111111111", "positions_angstrom": [[3.57, 1.455, 9.996], [4.858, 1.587, 7.577], [4.93, 6.812, 9.469], [4.294, 5.002, 6.656], [3.692, 5.131, 11.76], [3.928, 2.193, 11.422], [1.774, 8.965, 14.015], [9.667, 4.363, 6.06], [8.791, 8.791, 8.203], [5.124, 4.873, 12.484], [9.619, 6.216, 7.723], [8.195, 3.984, 6.681], [3.982, 5.819, 10.34], [8.882, 0.385, 5.109], [7.023, 5.058, 6.325], [7.793, 2.208, 10.426], [2.601, 3.229, 5.844], [3.239, 1.189, 12.491], [6.969, 4.518, 10.616], [2.325, 1.642, 5.945], [8.954, 0.38, 12.146], [7.65, 1.052, 5.955], [9.992, 7.532, 10.06], [9.894, 7.629, 8.46], [3.072, 9.978, 14.408], [5.708, 5.776, 6.912], [1.197, 8.036, 6.184], [3.195, 5.146, 15.259], [0.794, 8.129, 7.781], [0.125, 5.529, 6.63], [5.636, 7.895, 10.425], [8.999, 10.402, 8.209], [2.305, 1.253, 7.548], [1.887, 7.477, 14.667], [0.942, 1.291, 5.202], [7.701, 0.554, 7.507], [5.988, 5.991, 8.5], [3.509, 1.893, 8.455], [4.939, 9.742, 12.246], [7.252, 8.46, 12.526], [6.346, 3.906, 11.984], [0.524, 9.231, 5.331], [6.21, 9.008, 11.471], [3.486, 10.074, 12.81], [4.431, 7.361, 14.162], [8.339, 3.732, 8.278], [3.17, 6.436, 14.292], [3.242, 3.494, 8.464], [4.696, 9.592, 7.021], [5.389, 7.23, 6.251], [7.774, 2.646, 5.902], [4.857, 0.524, 6.32], [4.173, 8.086, 6.928], [7.332, 3.749, 13.231], [3.883, 7.493, 8.422], [3.593, 0.827, 5.336], [8.227, 3.721, 9.917], [2.253, 9.08, 12.376], [9.141, 0.205, 17.385], [1.544, 5.079, 7.29], [6.196, 0.616, 5.421], [6.895, 10.212, 10.559], [3.073, 3.59, 11.462], [9.814, 9.894, 18.666], [0.556, 6.672, 5.563], [9.366, 0.429, 9.671], [2.705, 5.862, 12.763], [10.387, 0.167, 5.689], [2.803, 8.039, 6.068], [2.924, 4.26, 7.059], [8.173, 0.689, 10.812], [10.269, 0.291, 7.299], [5.023, 2.782, 21.616], [8.482, 1.072, 22.117], [6.104, 4.508, 23.068], [5.208, 1.654, 18.778], [1.829, 6.254, 24.044], [5.034, 6.265, 21.621], [7.487, 2.819, 16.414], [1.513, 6.317, 20.264], [9.142, 4.591, 20.179], [3.695, 8.121, 18.347], [8.011, 1.042, 18.273], [8.502, 7.95, 22.094], [9.514, 1.006, 23.822], [7.563, 2.657, 20.369], [0.429, 0.908, 20.707], [6.102, 1.008, 23.075], [8.3, 2.756, 24.169], [3.158, 8.006, 24.006], [6.992, 6.26, 22.449], [9.686, 3.498, 14.868], [5.169, 6.952, 17.711], [1.829, 9.752, 24.048], [4.122, 8.013, 22.204], [6.992, 2.757, 22.45], [1.465, 2.706, 20.324], [8.298, 6.25, 24.165], [10.081, 6.231, 19.364], [0.448, 8.165, 20.56], [2.199, 9.71, 18.405], [3.231, 8.077, 20.289], [9.516, 4.506, 23.809], [9.352, 6.561, 13.67], [8.482, 5.102, 14.548], [3.154, 1.004, 23.995], [0.077, 2.748, 23.106], [0.952, 4.111, 16.916], [6.992, 9.758, 22.453], [8.491, 4.414, 22.097], [2.515, 6.347, 22.155], [8.297, 9.752, 24.175], [0.076, 6.253, 23.109], [0.076, 9.752, 23.117], [6.101, 8.008, 23.076], [0.789, 4.501, 24.882], [4.037, 4.525, 22.072], [4.092, 1.014, 22.121], [9.625, 3.518, 17.042], [8.944, 0.978, 20.123], [6.751, 2.724, 18.349], [3.07, 0.88, 20.322], [9.514, 8.006, 23.818], [8.831, 7.915, 19.956], [3.156, 4.508, 23.994], [3.023, 4.665, 20.187], [5.074, 9.756, 21.612], [2.567, 9.705, 22.194], [2.174, 6.704, 18.286], [5.602, 4.311, 17.741], [6.991, 5.899, 17.474], [7.691, 6.223, 20.493], [0.788, 1.006, 24.891], [3.579, 0.927, 18.06], [7.983, 7.54, 18.14], [0.595, 4.527, 20.859], [8.124, 4.386, 18.429], [1.828, 2.753, 24.042], [0.788, 8.0, 24.889], [10.065, 1.405, 16.702], [1.62, 9.802, 20.314], [9.03, 5.477, 16.445], [2.244, 2.49, 18.574], [2.544, 2.753, 22.15], [8.536, 1.25, 14.471], [6.763, 5.849, 15.466], [9.996, 2.836, 19.286], [6.054, 8.598, 15.557], [5.472, 2.485, 11.737], [5.33, 3.603, 15.15], [0.301, 9.496, 14.175], [10.42, 7.569, 16.734], [1.617, 2.44, 15.015], [7.842, 9.737, 20.51], [4.51, 9.683, 17.388], [3.632, 2.07, 16.396], [0.716, 2.48, 10.011], [9.576, 8.243, 12.213], [3.154, 4.505, 17.736], [9.655, 4.075, 10.491], [8.53, 9.797, 16.221]]}, "structure_after_r2SCAN": {"cell_angstrom": [10.5, 10.5, 30.0], "elements": "O O Si O Si Si Si O O O O Si O O O O O O O Si O Si O Si O Si Si O O Si O Si O O O O O Si O O Si O Si Si O O Si O O O O Si Si O O O Si O Si O O O O O O O O Si O Si Si O O O O O Hf O O Hf Hf Hf O O Hf O O O O O Hf O O Hf Hf Hf Hf O O O O O Hf O Hf O O O Hf O O O O O O O Hf Hf Hf Hf Hf O Hf Hf O O O O O O Hf O O Hf O O O Hf O O Hf O O O Ba O O Ba O Ba O Ba Ba O O O Ba La La O O", "tags": "10101110010010010110101010010010010000111011101000000100111001110110001011212111111121122221121212111121122121122222111111212111111121111221111111111111111111111", "positions_angstrom": [[3.601, 1.398, 9.988], [4.858, 1.587, 7.577], [4.905, 6.771, 9.477], [4.294, 5.002, 6.656], [3.764, 5.031, 11.759], [3.997, 2.1, 11.413], [1.762, 8.801, 13.84], [9.667, 4.363, 6.06], [8.791, 8.791, 8.203], [5.224, 4.809, 12.451], [9.619, 6.216, 7.723], [8.195, 3.984, 6.681], [3.987, 5.738, 10.332], [8.882, 0.385, 5.109], [7.023, 5.058, 6.325], [7.509, 2.036, 10.079], [2.601, 3.229, 5.844], [3.319, 1.061, 12.484], [7.188, 4.402, 10.725], [2.325, 1.642, 5.945], [8.85, 0.776, 12.115], [7.65, 1.052, 5.955], [10.003, 7.466, 10.049], [9.894, 7.629, 8.46], [2.942, 9.886, 14.39], [5.708, 5.776, 6.912], [1.197, 8.036, 6.184], [3.238, 5.074, 15.336], [0.794, 8.129, 7.781], [0.125, 5.529, 6.63], [5.584, 7.812, 10.511], [8.999, 10.402, 8.209], [2.305, 1.253, 7.548], [1.838, 7.35, 14.57], [0.942, 1.291, 5.202], [7.701, 0.554, 7.507], [5.988, 5.991, 8.5], [3.509, 1.893, 8.455], [5.091, 9.654, 12.459], [7.332, 8.288, 12.555], [6.424, 3.79, 12.012], [0.524, 9.231, 5.331], [6.246, 8.872, 11.554], [3.579, 9.954, 12.855], [4.417, 7.308, 14.242], [8.339, 3.732, 8.278], [3.193, 6.321, 14.325], [3.242, 3.494, 8.464], [4.696, 9.592, 7.021], [5.389, 7.23, 6.251], [7.774, 2.646, 5.902], [4.857, 0.524, 6.32], [4.173, 8.086, 6.928], [7.319, 3.511, 13.306], [3.883, 7.493, 8.422], [3.593, 0.827, 5.336], [8.277, 3.476, 9.872], [2.448, 8.919, 12.282], [9.262, -0.251, 17.44], [1.544, 5.079, 7.29], [6.196, 0.616, 5.421], [6.897, 10.063, 10.64], [3.156, 3.489, 11.522], [9.912, 9.47, 18.738], [0.556, 6.672, 5.563], [9.316, 0.331, 9.717], [2.789, 5.75, 12.786], [10.387, 0.167, 5.689], [2.803, 8.039, 6.068], [2.924, 4.26, 7.059], [8.053, 0.684, 10.756], [10.269, 0.291, 7.299], [5.114, 2.358, 21.664], [8.564, 0.647, 22.16], [6.186, 4.083, 23.12], [5.34, 1.172, 18.877], [1.911, 5.829, 24.097], [5.121, 5.836, 21.67], [7.522, 2.431, 16.423], [1.597, 5.87, 20.347], [9.222, 4.15, 20.245], [3.78, 7.707, 18.4], [8.122, 0.624, 18.278], [8.577, 7.524, 22.145], [9.596, 0.58, 23.875], [7.66, 2.232, 20.404], [0.514, 0.484, 20.759], [6.184, 0.582, 23.127], [8.382, 2.33, 24.221], [3.24, 7.581, 24.058], [7.074, 5.835, 22.502], [9.752, 3.013, 14.897], [5.286, 6.555, 17.814], [1.911, 9.326, 24.1], [4.212, 7.591, 22.268], [7.074, 2.331, 22.502], [1.568, 2.275, 20.373], [8.38, 5.824, 24.217], [10.178, 5.792, 19.43], [0.542, 7.74, 20.621], [2.292, 9.297, 18.456], [3.341, 7.675, 20.338], [9.598, 4.081, 23.862], [9.437, 6.038, 13.678], [8.564, 4.632, 14.639], [3.236, 0.578, 24.048], [0.159, 2.322, 23.158], [1.02, 3.684, 16.962], [7.074, 9.332, 22.505], [8.562, 3.989, 22.149], [2.609, 5.918, 22.206], [8.379, 9.326, 24.228], [0.158, 5.828, 23.161], [0.158, 9.326, 23.17], [6.183, 7.582, 23.129], [0.871, 4.076, 24.934], [4.128, 4.095, 22.144], [4.182, 0.589, 22.189], [9.711, 3.07, 17.128], [9.03, 0.556, 20.175], [6.819, 2.296, 18.382], [3.155, 0.468, 20.362], [9.596, 7.581, 23.87], [8.93, 7.494, 20.034], [3.238, 4.082, 24.046], [3.087, 4.228, 20.229], [5.164, 9.334, 21.666], [2.663, 9.288, 22.248], [2.266, 6.281, 18.366], [5.678, 3.896, 17.818], [7.088, 5.48, 17.58], [7.78, 5.791, 20.533], [0.871, 0.581, 24.944], [3.698, 0.51, 18.143], [8.105, 7.118, 18.197], [0.668, 4.084, 20.938], [8.21, 3.94, 18.488], [1.91, 2.327, 24.095], [0.87, 7.575, 24.942], [10.167, 0.951, 16.741], [1.72, 9.38, 20.379], [9.12, 5.02, 16.519], [2.331, 2.064, 18.602], [2.638, 2.327, 22.201], [8.422, 0.814, 14.574], [6.851, 5.467, 15.564], [10.101, 2.415, 19.314], [6.217, 8.177, 15.717], [5.534, 2.385, 11.745], [5.318, 3.376, 15.173], [0.274, 9.34, 13.754], [10.586, 7.022, 16.895], [1.669, 1.844, 15.234], [7.93, 9.313, 20.554], [4.598, 9.268, 17.421], [3.789, 1.703, 16.483], [0.606, 1.761, 11.15], [9.552, 7.711, 12.251], [3.244, 4.105, 17.811], [9.724, 3.505, 10.5], [8.708, 9.318, 16.266]]}, "run_times": ["melt and quench of 2 cells with the learned potential PET-MAD, 64 runs (161 atoms): 2,527 to 5,559 s each on 4 vCPUs (AMD EPYC, Intel Xeon).", "r²SCAN relaxation, 128 runs (161 atoms): 138 to 1,475 s each on 16 vCPUs (AMD EPYC, Intel Xeon).", "HSE06 single point, 4 runs (161 atoms): 414 to 770 s each on 16 vCPUs (AMD EPYC, Intel Xeon)."]}